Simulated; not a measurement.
{"formula": "Na2PdCl6", "space_group": "R-3", "property": "band gap", "method": {"name": "HSE06, without phonons or spin–orbit coupling, but for the values that name the coupling", "program": "dft", "known_error": "We have no test on such crystals, and in our tests on nine compounds of Pd, Pt or Ir without moments, none an oxide, fluoride or chloride, HSE06 missed the measured gap by 0.3 eV on average, either way."}, "notes": ["If this gap lies between the filled and the empty d levels of Pd, excitations within that shell can absorb light far below it.", "Coordinates of k are in the reciprocal axes of the conventional cell."], "structure": {"cell": {"a": 6.648, "c": 16.118}, "sites": [["Na", "6c", 0, 0, 0.2986], ["Pd", "3a", 0, 0, 0], ["Cl", "18f", 0.0224, 0.4106, 0.7496]], "relaxed_in": "r²SCAN+rVV10", "starting_structure": "a calculated one, made by putting other elements into a structure from the Materials Project or the Crystallography Open Database and relaxing it with the learned potential PET-OMat"}, "values": {"band_gap_eV": 2.53, "gap_type": "indirect", "valence_top_at": "Γ", "conduction_bottom_at": "zone-boundary point k = (0, 0.5, 1)", "least_direct_gap_eV": 2.82, "least_direct_gap_at": "zone-boundary point k = (0, 0.5, 1)", "band_gap_with_spin_orbit_eV": 2.53}, "ground_state": {"method": "r²SCAN+rVV10", "program": "dft", "energy_above_hull_meV_per_atom": 12, "band_gap_eV": 1.76, "magnetic_order": "none"}, "notes_on_the_results": {"notes": ["Spin–orbit coupling doesn't change the gap in r²SCAN on this structure, and so is taken not to change HSE06's.", "The remaining notes are on the crystal's structure and ground state.", "The crystal lies 12 meV per atom above another structure of this formula, one from Alexandria in space group P2_1/c."]}, "run_times": {"this_property": ["HSE06 single point (9 atoms, 4×4×4 k-mesh): 12 s on 16 vCPUs (AMD EPYC).", "r²SCAN single point, 2 runs (9 atoms): 6 s (4×4×4 k-mesh) and 9 s (6×6×6 k-mesh) on 4 vCPUs.", "r²SCAN single point with band energies, 2 runs (9 atoms, 4×4×4 k-mesh): 5 s (bands at 12 k-points) and 7 s (bands at 70 k-points) on 4 vCPUs (AMD EPYC).", "r²SCAN+SOC single point with band energies (9 atoms, 4×4×4 k-mesh, with a search for the band edges over many further k-points): 9 s on 16 vCPUs (AMD EPYC).", "Together these used 7.4 vCPU-minutes.", "Of these, the runs added for a study of the band edges with spin–orbit coupling (methods run: r²SCAN, r²SCAN+SOC) used 4.2 vCPU-minutes.", "A calculation may also rest on runs that weren't added for it."]}}